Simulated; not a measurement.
{"formula": "Pd5Cu4In", "space_group": "P4/mmm", "property": "orbital make-up of the electronic states", "method": {"name": "r²SCAN, with Löwdin's projections of the states", "program": "our DFT code", "known_error": "In our tests on 61 crystals, our DFT code and VASP agreed within 0.05 eV on a centre and 1 point on a share nine times in ten, but another choice of orbitals often changes a share by 10 to 60% of itself, and typically moves a centre by 0.1 eV, or by 0.3 for an early metal's d and 0.7 for a metal's p."}, "notes": ["Our DFT code projects the states on free atoms' orbitals, made orthogonal by Löwdin's method, and our own script averages over energy, so counts and shares are approximate.", "A shell's centre is the mean energy of the middle 80% of its filled states, over all its element's atoms, and its marks are the means around their 10% and 90% points. Its count includes its share of the bonds, so a formally empty shell has one too.", "Energies are from the Fermi level, and states are counted down to −12 eV, or −17 for In 5s and In 5p. A shell may have gaps between its marks, so its centre is a mean and needn't be a level. Weight in a distant band can pull a mark far out, and the centre too.", "Densities of states are of both spins, and are converged to about 5%, except beside narrow peaks and in dips. Those at the Fermi level are averaged over about 0.1 eV, so beside a steep edge they take in its tail.", "The rest of the states lies in shells that aren't named, such as most elements' outer s, or in no orbital, as between the atoms. Most metals' empty p shells aren't projected on, so their neighbours' counts and shares take in part of that weight.", "These states are calculated without spin–orbit coupling, which would split In 5p."], "values": {"filled_shells": {"Pd 4d": {"electrons_per_atom": 9.5, "centre_eV": -2.8, "lower_mark_eV": -4.6, "upper_mark_eV": -0.8}, "Cu 3d": {"electrons_per_atom": 9.8, "centre_eV": -2.07, "lower_mark_eV": -3.8, "upper_mark_eV": -0.9}, "In 5s": {"electrons_per_atom": 1.0, "centre_eV": -6.92, "lower_mark_eV": -9.4, "upper_mark_eV": -2.5}, "In 5p": {"electrons_per_atom": 2.1, "centre_eV": -4.19, "lower_mark_eV": -7.8, "upper_mark_eV": -0.8}}, "states_at_the_fermi_level_per_eV_per_atom": 0.25, "mean_states_per_eV_per_atom_in_ranges_from_the_fermi_level": {"−1.5 to 0 eV": 1.74, "−0.3 to 0 eV": 0.44, "0 to 0.3 eV": 0.24, "0 to 1.5 eV": 0.27}, "shares_at_the_fermi_level_percent": {"Pd 4d": 38, "Cu 3d": 23, "In 5p": 11, "In 5s": 2, "the rest": 26}, "states_at_the_fermi_level_per_eV_per_atom_of_its_element": {"Pd 4d": 0.19, "Cu 3d": 0.14, "In 5s": 0.042, "In 5p": 0.27}}, "structure": {"cell": {"a": 3.076, "c": 14.809}, "sites": [["Pd", "1a", 0, 0, 0], ["Pd", "2g", 0, 0, 0.1921], ["Pd", "2g", 0, 0, 0.3863], ["Cu", "2h", 0.5, 0.5, 0.0954], ["Cu", "2h", 0.5, 0.5, 0.2854], ["In", "1d", 0.5, 0.5, 0.5]], "relaxed_in": "r²SCAN", "starting_structure": "a calculated one from the Alexandria database"}, "ground_state": {"method": "r²SCAN", "program": "our DFT code", "energy_above_hull_meV_per_atom": 33, "magnetic_order": "none"}, "notes_on_the_results": {"notes": ["Within 1.5 eV of the Fermi level the density of states, per eV and atom and averaged over about 0.1 eV, is highest (3.37) at the lower end of that range. Within 1.5 eV of the Fermi level it is lowest (0.23) at +0.15 eV."]}, "run_times": {"this_property": ["Our DFT code, r²SCAN single point with density of states (10 atoms, 432 k-points, 2,205-point k-mesh for the density of states): 20 s on 16 vCPUs (AMD EPYC)."]}}